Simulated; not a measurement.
{"property": "XPS core-level shifts at a defect", "host": "bulk hexagonal BN", "formula": "BN", "space_group": "P6_3/mmc", "defect": "Be on a site of B next to an interstitial H", "symbol": "Be_B–H_i(0)", "charge": 0, "series": ["Core-level shifts of Be in bulk hexagonal BN", "Core-level shifts of the host's atoms around a guest on a site of B next to an interstitial H in bulk hexagonal BN"], "method": "Every value is calculated by DFT, and not measured, in the plane-wave PAW program VASP 6.6.1. The cell has 168 sites, on the measured lattice (Wyckoff, Crystal Structures, volume 1, 1963), with one mean-value k-point, a cutoff of 410 eV and the PAW files B_GW, Be_GW, H and N. The start is the lowest state of this charge in an earlier search of many sites, shapes and spins, in r²SCAN and HSE06. Its relaxation is in the meta-GGA r²SCAN, as a closed shell. That state's bonds, charges and core levels are used to choose at most three atoms, within 5.5 Å of the defect. On that structure, r²SCAN, the screened hybrid HSE06 and the GGA PBEsol give each one's binding energy as the difference of two total energies (ΔSCF), without and with a whole core hole. Its electron leaves the cell, the valence electrons relax, and the atoms and the other core electrons are held. The hole has no spin, and there is no spin–orbit coupling. Such an energy holds a constant of the PAW file, so only its shift is given, from a reference in the same supercell. Our own code aligns each cell with the perfect one by its far atoms' core levels, and takes out the potential of a charged defect's images, as Kumagai and Oba's point charges (Phys. Rev. B 89, 195205) in the crystal's calculated static permittivity. Bader charges are from critic2, with the smooth valence density summed in the whole density's basins, so they can differ from all-electron ones. The warm-ups start from neutral atoms' density, which in a charged cell draws a harmless warning from VASP's mixer (BRMIX).", "definitions": "A positive shift is to a higher binding energy. It's that between two peaks of one sample, with one Fermi level, in the limit of few defects. A defect that moves the Fermi level also moves all the peaks together, which isn't counted. A charged defect's own potential is counted, with no screening by free carriers or by a nearby defect of the other sign. The initial-state part is from the Kohn–Sham core level in the ground state, and the screening part is the rest, which is negative where the electrons screen the hole better than at the reference. The final state is the one that an SCF with a closed shell reached, and there are no satellites, widths or intensities. Few atoms lie beside a dilute defect, so a shift doesn't show that its peak could be seen. A small v is a vacancy.", "lab_check": "This method missed its lab check, whose mark was a mean miss of 25%. On 36 shifts of a host's atom with one or two known bonds changed, r²SCAN's mean miss was 0.63 eV, or 56% of the measured shifts' mean size (59% in HSE06 and 52% in PBEsol). Of the 34 that were measured at 0.3 eV or more, it gave 33 the right sign and 1 almost no shift, but it gave the smaller shift of Si–H in silicon the wrong sign. All are lines of O, C, Si, Ge or As, so no metal's line was checked, and none was measured at a lone defect in a bulk crystal. They are of the same bond at a surface, at an interface or in a film, where its strain, screening and charge differ. Our shift was too large in 13 of the 14 where our defect was charged (mostly O–H), and too small in 15 of the 22 where it was neutral. On 6 shifts between two forms of a guest, mostly in heavily doped or implanted samples, r²SCAN's mean miss was 2.55 eV (89%), with every sign right. Most of that miss is from two shifts in SiO₂ between forms of opposite charge, which it made about 2.5 times too large.", "known_error": "In our tests in r²SCAN, a cell about twice as large moved 35 shifts at 16 charged defects by a mean 0.02 eV (1.5% of their mean size) and at most 0.08, and 12 shifts at 6 neutral ones by a mean 0.04 eV (6%) and at most 0.15, at a deep defect in silicon. A cutoff of 600 eV with harder PAW files for the light elements moved 20 shifts by a mean 0.01 eV (0.7%). Like atoms' core levels in the perfect cells differ by up to 0.04 eV, and mostly by under 0.01, so a shift of under 0.1 eV means little. Searching 61 defects again, with three times the random moves, found a lower state at 7 of their 183 stable charges (4%).", "notes": ["H has no core level.", "For Be 1s, r²SCAN's initial-state shifts are rough, and so are its screening parts. The whole shifts aren't affected."], "lines": [{"line": "Be 1s", "atom": "Be1", "which": "the defect's own Be", "neighbours_in_r²SCAN": "3 N at 1.53 to 1.65 Å", "Bader_charge_in_r²SCAN_e": 1.66, "against": "the line of Be_B(-1) in the same crystal", "shift_eV": {"r²SCAN": 2.13, "HSE06": 2.17, "PBEsol": 2.05}, "agreement_between_methods": "The three methods agree on the sign. They span 0.12 eV, or 6% of their mean size.", "alignment_and_images_included_in_r²SCAN_eV": 0.71, "reference_sites_in_r²SCAN": [{"neighbours": "3 N at 1.55 Å", "Bader_charge_e": 1.66}]}, {"line": "N 1s", "atom": "N3", "which": "an N that is bonded to H, and is on or near a site of its own, 1.0 Å from the nearest part of the defect", "neighbours_in_r²SCAN": "1 H at 1.03 Å, 2 B at 1.48 Å and 1 Be at 1.65 Å", "Bader_charge_in_r²SCAN_e": -2.02, "against": "the line of N in the perfect crystal", "shift_eV": {"r²SCAN": 1.29, "HSE06": 1.32, "PBEsol": 1.18}, "agreement_between_methods": "The three methods agree on the sign. They span 0.14 eV, or 11% of their mean size.", "parts_in_r²SCAN_eV": {"initial_state": 0.94, "screening": 0.35}, "alignment_and_images_included_in_r²SCAN_eV": 0.03, "reference_sites_in_r²SCAN": [{"neighbours": "3 B at 1.45 Å", "Bader_charge_e": -2.22}]}, {"line": "N 1s", "atom": "N5", "which": "of the N at and around the defect, the one with the largest initial-state shift, which is on or near a site of its own, 1.5 Å from the nearest part of the defect", "neighbours_in_r²SCAN": "2 B at 1.40 to 1.41 Å and 1 Be at 1.54 Å", "Bader_charge_in_r²SCAN_e": -2.26, "against": "the line of N in the perfect crystal", "shift_eV": {"r²SCAN": -1.4, "HSE06": -1.41, "PBEsol": -1.34}, "agreement_between_methods": "The three methods agree on the sign. They span 0.07 eV, or 5% of their mean size.", "parts_in_r²SCAN_eV": {"initial_state": -1.41, "screening": 0.01}, "alignment_and_images_included_in_r²SCAN_eV": 0.03, "reference_sites_in_r²SCAN": [{"neighbours": "3 B at 1.45 Å", "Bader_charge_e": -2.22}]}], "structure_in_r²SCAN": {"shape": "One Be lies on a 3-fold site of B, with 3 N at 1.53 to 1.65 Å and 1 H at 1.86 Å. One H lies between the sites, with 1 N at 1.03 Å. Those two atoms are 1.86 Å apart.", "largest_force_eV_per_Å": 0.03, "triplet_above_the_closed_shell_at_this_structure_and_k_point_eV": 5.0, "nearest_and_most_shifted_atoms": {"columns": "atom, x, y and z (Å from the defect's middle), Bader charge (e), and initial-state shift (eV; B 1s, Be 1s and N 1s) from its own site in the perfect crystal, or for one of the defect's own atoms from its reference", "rows": ["H2 0.000 -0.572 -0.734 +0.45 –", "N3 0.000 -0.991 0.208 -2.02 +0.94", "N4 1.346 1.303 0.636 -2.26 -1.41", "N5 -1.346 1.303 0.635 -2.26 -1.41", "B6 1.302 -1.678 0.391 +2.22 +0.51", "B7 -1.303 -1.678 0.390 +2.22 +0.52", "B8 0.004 -0.907 -2.936 +2.21 +0.20", "N9 0.004 0.537 -2.866 -2.22 +0.26", "B10 1.281 2.715 0.567 +2.22 -0.53", "B11 -1.281 2.715 0.566 +2.22 -0.53", "B12 2.533 0.565 0.510 +2.22 -0.39", "B13 -2.533 0.565 0.509 +2.22 -0.39", "N14 -1.248 -1.628 -2.912 -2.22 +0.21", "N15 1.256 -1.628 -2.912 -2.22 +0.21", "N16 2.514 -0.913 0.446 -2.22 +0.14"]}, "references": {"Be_B(-1)": "One Be lies on a 3-fold site of B, with 3 N at 1.55 Å."}, "primitive_cell_Å": ["2.5040 0.0000 0.0000", "-1.2520 2.1685 0.0000", "0.0000 0.0000 6.6610"], "supercell_matrix": [[-2, 3, -1], [-2, 3, 1], [5, 3, -1]], "nearest_image_Å": 12.8}, "run_times": ["r²SCAN relaxation in VASP, with core levels and a triplet's single point, 2 runs (168 to 169 atoms): 323 to 479 s each on 16 vCPUs (AMD EPYC, Intel Xeon).", "r²SCAN relaxation of the perfect cell in VASP, with core levels (168 atoms): 107 s on 16 vCPUs (AMD EPYC).", "r²SCAN single point in VASP, and its Bader charges in critic2, 3 runs (168 to 169 atoms): 111 to 213 s each on 16 vCPUs (AMD EPYC, Intel Xeon).", "r²SCAN single points without a core hole and with each, in VASP, from a semilocal warm-up, 3 runs (168 to 169 atoms): 161 to 498 s each on 16 vCPUs (AMD EPYC, Intel Xeon).", "HSE06 single point without a core hole, in VASP, from a semilocal warm-up, 3 runs (168 to 169 atoms): 490 to 569 s each on 16 vCPUs (AMD EPYC, Intel Xeon).", "HSE06 single point with a core hole, in VASP, from a semilocal warm-up, 5 runs (168 to 169 atoms): 383 to 472 s each on 16 vCPUs (AMD EPYC).", "PBEsol single points without a core hole and with each, in VASP, from a semilocal warm-up, 3 runs (168 to 169 atoms): 121 to 304 s each on 16 vCPUs (AMD EPYC, Intel Xeon).", "PBEsol single point without a core hole, in VASP, from a semilocal warm-up (168 atoms): 57 s on 16 vCPUs (AMD EPYC)."]}